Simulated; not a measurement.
{"film": "Ni", "face": "Ni(111)", "precursor": "Ni(CO)4", "co_reactants": ["CH3CH2OH"], "about": "A calculated cycle of thermal atomic layer deposition (ALD), in growth on one face of the film itself, so it says nothing of nucleation on another material. Its values are calculated, and use a measurement only where they say so. The precursor and the process may never have been tried, and volatility wasn't calculated. * marks an adsorbed species, (g) a gas and (s) a solid. Formulas show which atoms are joined, and no multiple bonds.", "caveat": "In rev-vdW-DF2's tests of this slab with Cl, CO and an adatom, a finer k-mesh than the energies' moved an energy of adsorption by up to 0.01 eV (0.8%), a wider cell (where the site was the same) by 0.007 eV (0.4%), and more held layers by 0.01 eV (0.6%), where the percentages are of those energies' mean size. r²SCAN+rVV10 makes the clean slab a stronger magnet than rev-vdW-DF2 does (0.81 μB an atom against 0.65), and can stand apart on it: counted from CH₄ and H₂, it puts a C atom 0.48 eV higher, against at most 0.13 on the pure metals without spin.", "series": ["Thermal ALD on Ni(111) with CH3CH2OH, in which the metal's precursor changes", "Thermal ALD on Ni(111) from Ni(CO)4, in which the co-reactant changes", "Thermal ALD from Ni(CO)4 and CH3CH2OH, in which the film or its face changes"], "conditions": "Ni(CO)4 at 10 Pa for 2 s, then CH3CH2OH at 100 Pa for 10 s, each followed by 5 s in vacuum.", "method": {"slab": "The slab was cut from the crystal at rev-vdW-DF2's lattice (a = 3.497 Å), and is 6.1 Å thick, with its lowest 50% of atoms held. It's a magnet in rev-vdW-DF2, with up to 0.7 μB on an atom, and the learned potentials that proposed its structures take no spin.", "dft": "Plane-wave PAW DFT in our DFT code. Each adsorbed fragment and each step was calculated alone on a slab about 11 to 14 Å wide. Learned potentials proposed poses and paths, and rev-vdW-DF2 gave the structures and the adsorbates' harmonic vibrations. r²SCAN+rVV10, optB88-vdW and RPBE are single points on those. optB88-vdW is close kin to rev-vdW-DF2, so their agreement shows little. RPBE has no dispersion, and can leave a molecule unbound on those structures, which acts as a false barrier to its landing, so its kinetics means little for bulky precursors.", "network": "The steps were listed by rule: the loss of each ligand, the scissions of small fragments, chosen transfers of H and of ligands, and the ways to volatile products. A step outside that list may be faster. A metal complex or silane that any of our cycles doses is taken only in the pose in which it lands, even where a step makes it on the face. Some have a form that is lower by 0.2 to about 2 eV, so such a step can be far too slow. A larger ligand breaks down only by the one or two routes that a rough search with the learned potential PET-MAD found easiest, and takes H in one order. That choice matters: for one Ru precursor, adding other cycles' carbon fragments cut the growth 7 to 600 times, and the precursor's own deposition thousands of times.", "rates": "Harmonic transition-state theory, on the adsorbates' own modes less a saddle's lowest, with those under 50 cm⁻¹ raised to that, and ideal gases with their full entropy. There's no tunnelling, and equivalent paths count once. Diffusion and a molecule's landing in its adsorbed state are assumed to have no barrier. An atom joins or leaves a solid, with no barrier, as a bare adatom. On a flat face a lone one usually lies well above the solid, so the last ligand may leave more easily at a real step or island. A metal atom can also do so with one of the face's O, as at a kink, and in a further run with one halogen. Either can give etching, which may or may not be real. Where DFT's layers of a compound film's own elements, or of Al or Zn, gather into islands, atoms also pass straight between those and the solids, which can speed etching as well as growth, though a step's values are a lone adatom's. Other atoms first have to leave theirs.", "simulation": "Our own mean-field rate equations, with 15 sites a nm² and nothing fitted to measurements, ran from the clean face for up to 100 cycles. Residues can go on building up for thousands, so even a growth that isn't marked as still changing may later fall, or stop. By-products never return, one with a metal, Si or B but no C or H leaves no faster than its vapour pressure in that functional allows (where it isn't also a reactant, and the calculated solids and 100 Pa of O2 can make it up; RPBE's is often many powers of ten above the others', and can give false etching), and the face keeps its structure. In a cycle, residues stay on top and block the face, and a solid that their chemical potentials favour is only noted. The precursor was also run by itself, on the steps that all its cycles on this face share, and once more with its metal's carbides, nitrides, oxides and phosphides free to grow and one atomic layer of the film within reach. Any carbon of its own can also become graphite, with no barrier, in a third such run, and in no other. In those three its own O, and its N except on a nitride, are crowded as its other fragments are. No other solid has a surface of its own, so the model can miss the growth of an oxide that ends a real window. The cycles ended sooner only where they repeated exactly, or were very slow to integrate. Any others are marked as still changing if their deposit varied by over 5% plus 0.005 atoms a nm² in the last 30, unless they swing. A swing's mean can depend on the time steps. Bare foreign adatoms that are under 1e-20 a site name no solid, unless the face also holds islands of them, or bare carbon chains.", "crowding": "A fragment's binding weakens as in DFT's layers of it, or of one with the same two or more atoms other than H, and steeply beyond the densest, which a small cell can make too sharp for a large ligand. Any other, and NH3, is raised by the layer's spreading pressure times its van der Waals footprint, and if it's volatile by at most its binding. Any attraction in DFT's layers is left out, unless single atoms gather into islands. A gas with a calculated vapour pressure counts as volatile above 1e-4 Pa, a sharp switch that can itself start or stop the growth. Only this cycle's own layers lend their curves, so another cycle on this face may crowd the same fragment differently. A molecule that may lie on top of the layer takes almost no room, so one that evaporates slowly can pile up past a layer. A metal complex's saddle is raised as its reactants are, and any other by the mean of its two sides. There are no hydrogen bonds between unlike species, so NH3 and H2O are hindered too much. In 5678 of our rev-vdW-DF2 calculations of a fragment or a saddle in a layer of another, made after this rule was chosen, the mean rise was 0.52 eV, and 0.80 eV by this rule, whose mean error was 0.50 eV (77% of the rises' mean size). 40% of those layers were of O, CO, Cl or F, and 75% on pure metals. A full layer can jam, since a step's products need their whole size in it, which can give a false lack of growth. Growth can be very sensitive to those sizes: making one residue 7% smaller cut one cycle's a hundredfold, and giving fragments that differ only in H their own sizes, in place of one, moved some onsets by over 200 K, in several functionals alike. The model also assumes that H crowds only H, that bare metal atoms crowd only each other, that a co-reactant's own O, N, halogen, Si, B, Al or Zn species crowd only each other (but for O beside a halide or oxide precursor), and that all the rest crowd each other. In DFT's layers those groups do crowd each other. The assumption stands in for a real layer's defects and for reactions on top of it, so the groups' amounts can add up to more than a real face holds. One further run has a single group. Where a layer was calculated in two cells, and its lone fragment binds more strongly in the wider one than in the narrower, that gain is left out, as is any smaller repulsion."}, "checks_against_measurements": ["This model missed our pass mark against published processes (70% of each outcome right, and temperatures within 50 K, better than guessing their median and 75% in order). So did an earlier version, whose cases guided its changes. It ran at its own doses, on flat faces, and is fitted to no case, but wasn't built blind to any. Growth counted, self-limited or not, at any temperature that the paper tried, unless one foreign solid stayed favoured. The figures are rev-vdW-DF2's. Its new cases are too few for a pass. Of 6 processes that grew the metal, it grew it in 3, but all of those are just old cases with one more dose. In 6 that grew an oxide or a nitride, it grew no metal, but nothing else either. For 7 precursors, its temperatures of decomposition were a mean 219 K from the published ones (42% of the absolute temperature; +162 K with its sign), or 120 K (23%; +40 K) if their carbon can become graphite, against 85 K for guessing their median. Many of the published ones are only upper bounds, and one is disputed. On the old cases, which are no test of the changes, it grew the metal in 19 of the 24 that did (RPBE in 4, and rev-vdW-DF2 in 2 if every adsorbate crowds every other), and wrongly in 3 of the 11 that didn't. It was off by 78 K (16%; +58 K) in 18 lowest reported temperatures of growth, against 47 K for guessing, and by 267 K (50%; +255 K) in 8 of decomposition, or 126 K (24%; +37 K) with graphite, against 86 K. Temperatures outside 50 to 650 °C count as those ends, and without graphite 9 of the 15 precursors didn't decompose below 650 °C. Most of the processes that grew the metal burn the ligands of Ru, Rh or Ir, and none confirms the model's growth from a chloride, or of a silicide or an aluminide.", "The model also missed our pass mark on published processes for Co, Cu, Ni, Pt, W and four nitrides, with no silicide or aluminide among them. They were listed beforehand, but the model was then changed after runs on closely related cycles, and a few weren't calculated. In rev-vdW-DF2 it grew the metal in 13 of 15 that did (7 if every adsorbate crowds every other, and 4 in RPBE), though two of those were only a Cu precursor's own decomposition. The count stayed at 13 until more of nitrogen's steps were added, which made it 14, but that came after these results had been seen, so the gain is no test. It grew the metal in just 2 of 12 more that had been set aside as poorer tests. It grew a conducting nitride in 2 of 10 that did, and only from 450 °C. Of 28 that gave an oxide, another nitride or nothing, it wrongly grew the conductor in 11 (4 with that crowding), and nothing in 14. With O₂ or O₃ as the only co-reactant, all 12 processes of Co, Cu, Ni and W really gave oxides, but it gave the metal in 7. It was off by a mean 122 K (23% of the absolute temperature; +89 K with its sign) in 11 lowest reported temperatures of growth, most of all on the nitrides, against 79 K for guessing their median. In 11 temperatures of decomposition, many only bounds and none on Cu or Ni, it was off by 264 K (51%; +264 K), or 135 K (26%; +84 K) with graphite, against 66 K. Those figures count as 650 °C the 2 that didn't grow below that, and the 7 that didn't decompose (1 with graphite).", "Against the tabulated enthalpies of 26 whole reactions of 12 precursors (halides, carbonyls and RuO₄), for each molecule of precursor, the mean absolute error was 1.57 eV (47% of the mean size) in rev-vdW-DF2, 1.59 (47%) in r²SCAN+rVV10, 1.94 (57%) in optB88-vdW and 1.76 (52%) in RPBE. Every one was too far uphill in every method, so the methods' spread doesn't show this error. VASP repeated three of them in all but RPBE, and was a further 0.05 to 0.36 eV uphill (2% to 13% of the error). In rev-vdW-DF2, 93 differences between them of over 0.3 eV (5.1 on average) were 15% off, and 95% had the right sign. So rev-vdW-DF2 missed our pass mark (0.5 eV and 15%). For 3 that burn two precursors' ligands, the mean absolute error was 5.53 eV (8.9% of the mean size) in rev-vdW-DF2, 4.46 (7.1%) in r²SCAN+rVV10, 5.67 (9.1%) in optB88-vdW and 4.88 (7.8%) in RPBE. So rev-vdW-DF2 missed our pass mark (the same).", "Against 15 barriers of small molecules on Ru, Rh, Ir and NiAl, derived from measurements (three are those of functionals that match molecular beams, one of them RPBE), the mean absolute error was 0.41 eV (46% of the mean size) in rev-vdW-DF2, 0.50 (55%) in r²SCAN+rVV10, 0.35 (39%) in optB88-vdW and 0.16 (18%) in RPBE. On average rev-vdW-DF2 put the 7 from the gas 0.56 eV (77%) too low, the 5 splittings on the surface 0.29 eV (31%) too low and the 3 recombinations 0.28 eV (22%) too high. In rev-vdW-DF2, 29 differences between them of over 0.2 eV (0.87 on average) were 58% off, and 86% had the right sign. So rev-vdW-DF2 missed our pass mark (0.2 eV and 25%, with differences under 50% off and 85% right in sign). RPBE met it. Trends between faces are barely tested. No measured case had a halogen, a precursor or a large ligand, or was on Mo or a silicide.", "Against 9 binding energies of H, O and small molecules on Ru, Rh and Ir, derived from measurements, the mean absolute error was 0.33 eV (29% of the mean size) in rev-vdW-DF2, 0.49 (43%) in r²SCAN+rVV10, 0.33 (29%) in optB88-vdW and 0.29 (25%) in RPBE. In rev-vdW-DF2, all of them were too strong. RPBE's error is mostly that of NH₃ and two alkanes, which it binds too weakly or not at all. In rev-vdW-DF2, 7 differences between them of over 0.2 eV (0.61 on average) were 25% off, and 100% had the right sign. So rev-vdW-DF2 missed our pass mark (0.2 eV and 25%, with differences under 50% off and 85% right in sign). Trends between faces are barely tested. No measured case had a halogen, a precursor or a large ligand, or was on Mo or a compound."], "this_network": {"fragments": 45, "steps": {"with a saddle": 66, "with no saddle on their lowest proposed path": 2}, "layers": 10}, "how_steps_are_given": "Each functional's list is the reaction energy and the barrier (electronic, in eV), and log10 of the rate constant per second at 200, 300 and 400 °C. All are for the bare face, and count from reactants that lie apart, so crowding changes them. A rate is the constant times each reactant's coverage, and a landing's is for one site at its dose's pressure. The bonds and the prefactor are rev-vdW-DF2's, and the prefactor goes with the electronic barrier at 300 °C. The lists of fastest steps rank only scissions, chosen transfers and desorption, and not additions or most other reverse steps, which may be faster.", "cycle": {"simulation": "rev-vdW-DF2's at 75 °C", "outcome": "unlimited growth, with solid C favoured", "its last cycle's balance for each Ni atom, to two figures, without traces but with side reactions, which an endless supply of gas can make huge": "Ni(CO)4(g) → Ni(s) + 4 CO(g)", "route": "One closed route along that cycle's net flows, for one unit of Ni. Others run beside it, so its net reaction needn't be the balance. On balance this route takes up no CH3CH2OH.", "net": {"reaction": "Ni(CO)4(g) → Ni(s) + 4 CO(g)", "electronic energy, and free energy at 200, 300 and 400 °C with each gas at 1 bar, in eV": {"rev-vdW-DF2": [2.85, 0.69, 0.28, -0.12], "r²SCAN+rVV10": [2.96, 0.81, 0.4, 0.0], "optB88-vdW": [2.76, 0.6, 0.19, -0.21], "RPBE": [2.65, 0.5, 0.09, -0.31]}, "agreement": "The functionals agree on the sign at 300 °C, where they differ by up to 0.31 eV, or 129% of its mean size.", "by_other_methods": {"about": "Enthalpy at 298 K, partly from measurement. The gases and the solid's free atoms are in each method, in Gaussians, with rev-vdW-DF2's vibrations. The atoms condense by their elements' measured enthalpies of sublimation (CRC Handbook, 2000), and a compound forms from its elements in rev-vdW-DF2. It has no spin–orbit coupling, whose lowering of a heavy atom would put deposition further downhill. No rate or simulation uses it. Against the tabulated enthalpies of 12 reductions of gaseous halides and oxides by H₂, the mean absolute error was 0.46 eV (20% of the mean size) in ωB97M-V, 0.55 (23%) in ωB97M(2) and 0.35 (15%) in CCSD(T). So ωB97M-V missed our pass mark (0.5 eV and 15%). On the 26 reactions by which the slabs' methods were checked, the mean absolute error was 0.72 eV (21% of the mean size) in ωB97M-V, 0.85 (25%) in ωB97M(2) and 0.32 (9.4%) in CCSD(T). On the 3 that burn ligands, the mean absolute error was 1.68 eV (2.7% of the mean size) in ωB97M-V, 1.68 (2.7%) in ωB97M(2) and 0.32 (2.1%) in CCSD(T) (on the 1 that gave a value). No scored case had Rh or Ir. The double hybrid ωB97M(2) can break down on Ni and Co complexes: it gives 4.0 eV for Ni(CO)4 → Ni + 4 CO, over twice CCSD(T)'s 1.9. No scored case had Co.", "enthalpy_at_25_°C_eV": {"CCSD(T)": 1.86, "ωB97M-V": 0.74, "ωB97M(2)": 4.01}}}, "doses": [{"dose": "Ni(CO)4", "sum": "Ni(CO)4(g) → Ni(s) + 4 CO(g)", "steps": [{"step": "Ni(CO)4(g) → Ni(CO)4*", "rev-vdW-DF2": [-2.75, 0.0, 3.8, 3.7, 3.7], "r²SCAN+rVV10": [-3.07, 0.0, 3.8, 3.7, 3.7], "optB88-vdW": [-2.69, 0.0, 3.8, 3.7, 3.7], "RPBE": [-1.13, 0.0, 3.8, 3.7, 3.7]}, {"step": "Ni(CO)4* → Ni(CO)3* + CO*", "note": "Its lowest proposed path had no saddle. Any further barrier is the height of a pose on that path over the lowest one.", "rev-vdW-DF2": [-1.15, 0.0, 13.0, 13.1, 13.1], "r²SCAN+rVV10": [-1.12, 0.0, 13.0, 13.1, 13.1], "optB88-vdW": [-1.01, 0.0, 13.0, 12.9, 12.7], "RPBE": [-0.65, 0.03, 11.1, 11.1, 11.1], "log10_prefactor": 13.1}, {"step": "Ni(CO)3* → Ni(CO)2* + CO*", "note": "Its lowest proposed path had no saddle. Any further barrier is the height of a pose on that path over the lowest one.", "rev-vdW-DF2": [-0.18, 0.0, 13.0, 13.1, 13.1], "r²SCAN+rVV10": [0.09, 0.09, 11.8, 12.0, 12.2], "optB88-vdW": [-0.14, 0.0, 13.0, 13.1, 13.1], "RPBE": [-0.3, 0.0, 13.0, 13.1, 13.1], "log10_prefactor": 13.1}, {"step": "Ni(CO)2* → Ni(CO)* + CO*", "rev-vdW-DF2": [0.11, 0.24, 9.8, 10.3, 10.6], "r²SCAN+rVV10": [0.1, 0.2, 10.2, 10.6, 10.9], "optB88-vdW": [0.04, 0.17, 10.5, 10.8, 11.1], "RPBE": [0.01, 0.18, 10.4, 10.8, 11.0], "bonds_at_the_saddle": "Ni–O 3.23 Å", "log10_prefactor": 12.4}, {"step": "Ni(CO)* → Ni* + CO*", "rev-vdW-DF2": [-0.03, 0.09, 11.7, 11.9, 12.0], "r²SCAN+rVV10": [0.11, 0.16, 11.0, 11.3, 11.5], "optB88-vdW": [-0.06, 0.06, 12.0, 12.1, 12.2], "RPBE": [-0.14, 0.01, 12.6, 12.6, 12.6], "bonds_at_the_saddle": "Ni–C 2.98 Å", "log10_prefactor": 12.7}, {"step": "CO* → CO(g)", "times": "4", "rev-vdW-DF2": [2.01, 2.01, -4.7, -1.1, 1.4], "r²SCAN+rVV10": [2.03, 2.03, -4.9, -1.3, 1.2], "optB88-vdW": [1.93, 1.93, -3.9, -0.4, 2.0], "RPBE": [1.48, 1.48, 1.0, 3.6, 5.4], "log10_prefactor": 16.5}, {"step": "Ni* → Ni(s)", "reaction_energy_eV": {"rev-vdW-DF2": -1.17, "r²SCAN+rVV10": -1.26, "optB88-vdW": -1.11, "RPBE": -1.05}}]}]}, "competing_reactions": {"fastest_steps_of_each_reactant_and_ligand": {"Ni(CO)4*": [{"step": "Ni(CO)4* → Ni(CO)3* + CO*", "values": "as above"}, {"step": "Ni(CO)4* → Ni(CO)4(g)", "rev-vdW-DF2": [2.75, 2.75, -11.8, -6.8, -3.3], "r²SCAN+rVV10": [3.07, 3.07, -15.1, -9.6, -5.7], "optB88-vdW": [2.69, 2.69, -11.1, -6.2, -2.8], "RPBE": [1.13, 1.13, 5.5, 7.5, 8.9], "log10_prefactor": 17.4}], "CH3CH2OH*": [{"step": "CH3CH2OH* → CH3CH2OH(g)", "rev-vdW-DF2": [0.65, 0.65, 9.9, 10.9, 11.6], "r²SCAN+rVV10": [0.83, 0.83, 8.0, 9.4, 10.3], "optB88-vdW": [0.73, 0.73, 9.1, 10.3, 11.1], "RPBE": [-0.07, 0.0, 13.0, 13.1, 13.1], "log10_prefactor": 16.7}, {"step": "CH3CH2OH* → CH3CHOH* + H*", "rev-vdW-DF2": [0.07, 0.77, 6.4, 7.5, 8.3], "r²SCAN+rVV10": [0.12, 0.95, 4.4, 5.9, 6.9], "optB88-vdW": [0.15, 0.87, 5.3, 6.6, 7.6], "RPBE": [0.38, 0.88, 5.2, 6.5, 7.5], "bonds_at_the_saddle": "C–H 1.60 Å", "log10_prefactor": 14.3}, {"step": "CH3CH2OH* → CH3CH2O* + H*", "rev-vdW-DF2": [-0.64, 0.85, 5.8, 7.0, 7.9], "r²SCAN+rVV10": [-0.87, 0.93, 5.0, 6.3, 7.3], "optB88-vdW": [-0.61, 0.89, 5.4, 6.7, 7.6], "RPBE": [-0.35, 0.97, 4.5, 6.0, 7.0], "bonds_at_the_saddle": "O–H 1.51 Å", "log10_prefactor": 14.5}], "CO*": [{"step": "CO* → CO(g)", "values": "as above"}, {"step": "CO* → C* + O*", "rev-vdW-DF2": [1.17, 2.83, -17.4, -12.2, -8.6], "r²SCAN+rVV10": [1.05, 2.79, -17.0, -11.9, -8.3], "optB88-vdW": [1.19, 2.84, -17.6, -12.3, -8.7], "RPBE": [1.51, 3.11, -20.4, -14.7, -10.7], "bonds_at_the_saddle": "C–O 1.83 Å", "log10_prefactor": 12.7}]}, "the_precursor_alone": {"about": "One dose and purge of the precursor on the clean face at 400 °C, in rev-vdW-DF2's simulation.", "gases_given_off_less_taken_up_per_nm2": {"CO(g)": 620000, "Ni(CO)4(g)": -160000}, "left_on_each_nm2": {}, "one_of_its_routes": "Ni(CO)4(g) → Ni(s) + 4 CO(g)", "steps": [{"step": "Ni(CO)4(g) → Ni(CO)4*", "values": "as above"}, {"step": "Ni(CO)4* → Ni(CO)3* + CO*", "values": "as above"}, {"step": "Ni(CO)3* → Ni(CO)2* + CO*", "values": "as above"}, {"step": "Ni(CO)2* → Ni(CO)* + CO*", "values": "as above"}, {"step": "Ni(CO)* → Ni* + CO*", "values": "as above"}, {"step": "CO* → CO(g)", "times": "4", "values": "as above"}, {"step": "Ni* → Ni(s)", "values": "as above"}]}, "by_thermodynamics": {"about": "Each reactant's most favourable overall reaction by itself or with the film, whatever its rate, among the calculated solids and this network's gases, by rev-vdW-DF2's free energy at 300 °C.", "Ni(CO)4": {"reaction": "Ni(CO)4(g) → Ni(s) + 2 C(s) + 2 CO2(g)", "electronic energy, and free energy at 200, 300 and 400 °C with each gas at 1 bar, in eV": {"rev-vdW-DF2": [-2.22, -2.36, -2.4, -2.44], "r²SCAN+rVV10": [-2.35, -2.49, -2.53, -2.57], "optB88-vdW": [-2.1, -2.24, -2.28, -2.31], "RPBE": [-1.62, -1.76, -1.8, -1.84]}, "agreement": "The functionals agree on the sign at 300 °C, where they differ by up to 0.73 eV, or 32% of its mean size."}, "CH3CH2OH": {"reaction": "CH3CH2OH(g) → 1/2 CO2(g) + 3/2 CH4(g)", "electronic energy, and free energy at 200, 300 and 400 °C with each gas at 1 bar, in eV": {"rev-vdW-DF2": [-0.68, -1.36, -1.48, -1.6], "r²SCAN+rVV10": [-0.68, -1.36, -1.48, -1.6], "optB88-vdW": [-0.71, -1.4, -1.52, -1.63], "RPBE": [-0.92, -1.61, -1.72, -1.84]}, "agreement": "The functionals agree on the sign at 300 °C, where they differ by up to 0.24 eV, or 15% of its mean size."}}, "decomposition_in_the_gas": {"method": "Single points in Gaussian bases in our DFT code, on PBE0-D3(BJ) structures, for the single steps that a search with the learned potential OrbMol-v2 found likeliest. Saddles have transition-state theory's rates, and bonds that break without one a ceiling, from rejoining at every collision. The rates are for 10 Pa of the vapour in 100 Pa of N2, and are forward ones alone, so less is lost where the products rejoin. Surfaces, chains and routes of several steps aren't counted, and can be far faster. Against 5 measured rates of silanes' and aluminium alkyls' eliminations at high pressure, the rates were off by a mean factor of 18.1 in ωB97M-V, 19.8 in PBE0-D3(BJ) and 86.0 in r²SCAN-D4. As free-energy barriers, in ωB97M-V, 8 differences between them of over 0.2 eV (0.68 on average) were 29% off, and 100% had the right sign. So ωB97M-V missed our pass mark (tenfold, with differences under 50% off and 85% right in sign). No transition metal's rate was checked, nor the slowing at low pressure. These rates aren't in the simulation.", "Ni(CO)4": {"fastest_at_400_°C": "Ni(CO)4 → Ni(CO)3 + CO", "doubts": ["Some of these results are doubtful; see the notes after them."], "log10 of a ceiling on the calculated channels' forward rate per second at 200, 300 and 400 °C": {"ωB97M-V": [4.4, 5.4, 6.0], "PBE0-D3(BJ)": [3.4, 4.7, 5.5], "r²SCAN-D4": [1.8, 3.6, 4.7], "ωB97M(2)": [0.3, 2.5, 3.9], "CCSD(T)": [2.6, 4.2, 5.1]}, "notes_on_the_results": {"doubts": ["ωB97M-V's energy of Ni(CO)4 → Ni(CO)3 + CO is 29 kJ/mol below CCSD(T)'s 131 (both electronic), so the main value is unsure."]}}, "CH3CH2OH": {"fastest_at_400_°C": "CH3CH2OH → C2H4 + H2O", "log10 of the calculated channels' forward rate per second at 200, 300 and 400 °C": {"ωB97M-V": [-16.4, -11.2, -7.5], "PBE0-D3(BJ)": [-16.1, -10.9, -7.2], "r²SCAN-D4": [-14.7, -9.7, -6.2], "ωB97M(2)": [-16.9, -11.6, -7.8], "CCSD(T)": [-17.1, -11.8, -7.9]}}}}, "simulated_growth": {"about": "Simulated every 25 °C. Growth is the metal's atoms a nm² in the last cycle, and counts from 0.15. It's unlimited, as in chemical vapour deposition, if it's over 30 or if a dose of the precursor by itself still deposits over a quarter as much after 200 to 1,900 s of it, on the shared steps, which lack any traps or routes that this cycle's add. That deposit may then still be changing, by tenfold or more. What one reactant deposits otherwise is named at about that share, and etching is a net loss of the metal. Such rates assume an endless supply of gas. Self-limited growth needn't be saturated, since the cycle may clear the residues that stop a reactant by itself. A window is where growth is self-limited, the metal's share of the deposit is within 9 at.% of the film's, the precursor doesn't go on depositing with its residues, and no foreign solid is named. One is named only if it's favoured at the end of every dose (in unlimited growth, of the precursor's), among the elements and the incomplete set of compounds, nearly all binary, that were calculated. The face also has to hold over one atom a nm² of each of its foreign elements, even if only in whole ligands, so a solid may be favoured within a window too. Of several, the one that gains most for each of its atoms is named, though another may be more stable. All four functionals put every checked deposition from a halide, a carbonyl or RuO4 too far uphill, by about half of its enthalpy's mean size, so a lack of growth, or etching, may be false even where they agree.", "doubt": "With no Hubbard U, rev-vdW-DF2 forms NiO from its elements with a static energy of -1.50 eV, 40% less in size than r²SCAN+rVV10's -2.51, so it may miss an oxide. The precursor's carbon has no sink in the model's main runs, so any that stays shuts the face, and limits the growth by assumption. A lack of deposition by the precursor alone, or a window's upper end, is therefore no sign that it's stable. In the other limit, if its carbon can also become graphite with no barrier, which may be too easy, the precursor alone first goes on depositing at 75 °C in rev-vdW-DF2. Only bare C atoms and chains become graphite, so any other fragments can jam the face, and delay that by over 100 K.", "rev-vdW-DF2": {"outcomes": {"50 °C": "no growth of Ni", "75 to 650 °C": "unlimited growth, with solid C favoured"}, "°C": [100, 150, 200, 250, 300, 350, 400], "Ni in a cycle": [3.4, 130, 2200, 19000, 85000, 160000, 160000], "Ni from the precursor alone, with no sink for its carbon": [3.4, 130, 2200, 22000, 120000, 160000, 160000], "Ni from the precursor alone, if its residues can form solids, and its carbon graphite, with no barrier": [3.4, 130, 2200, 22000, 120000, 160000, 160000], "C left in broken ligands by its first dose": [0, 0, 0, 0, 0, 0, 0], "at_50_°C_where_the_cycles_give_no_growth": {"left_on_each_nm2": {"CO*": 9.5}, "most_limiting_step": "CO* → CO(g), in the dose and purge of Ni(CO)4. Its barrier on the bare face is 2.01 eV. Made ten times faster both ways, it raises the growth a few cycles later from 0.029 to 0.2, the most of 3 tried that pile up no residue. Over the last 20 of 200 more cycles the mean growth is 0.2 with that haste, and 0.029 without."}}, "r²SCAN+rVV10": {"outcomes": {"50 °C": "no growth of Ni, with solid C favoured", "75 to 650 °C": "unlimited growth, with solid C favoured"}, "°C": [100, 150, 200, 250, 300, 350, 400], "Ni in a cycle": [1.1, 42, 840, 7300, 33000, 100000, 160000], "Ni from the precursor alone, with no sink for its carbon": [1.3, 44, 870, 9500, 64000, 160000, 160000], "Ni from the precursor alone, if its residues can form solids, and its carbon graphite, with no barrier": [1.3, 44, 870, 9500, 64000, 160000, 160000], "C left in broken ligands by its first dose": [0, 0, 0, 0, 0, 0, 0], "at_50_°C_where_the_cycles_give_no_growth": {"left_on_each_nm2": {"CO*": 9.5}, "most_limiting_step": "CO* → CO(g), in the dose and purge of Ni(CO)4. Its barrier on the bare face is 2.03 eV. Made ten times faster both ways, it raises the growth a few cycles later from 0.027 to 0.17, the most of 3 tried that pile up no residue. Over the last 20 of 200 more cycles the mean growth is 0.16 with that haste, and 0.027 without."}}, "optB88-vdW": {"outcomes": {"50 °C": "no growth of Ni", "75 to 650 °C": "unlimited growth, with solid C favoured"}, "°C": [100, 150, 200, 250, 300, 350, 400], "Ni in a cycle": [10, 350, 5400, 42000, 150000, 160000, 160000], "Ni from the precursor alone, with no sink for its carbon": [10, 350, 5400, 47000, 160000, 160000, 160000], "Ni from the precursor alone, if its residues can form solids, and its carbon graphite, with no barrier": [10, 350, 5400, 47000, 160000, 160000, 160000], "C left in broken ligands by its first dose": [0, 0, 0, 0, 0, 0, 0], "at_50_°C_where_the_cycles_give_no_growth": {"left_on_each_nm2": {"CO*": 9.5}, "most_limiting_step": "CO* → CO(g), in the dose and purge of Ni(CO)4. Its barrier on the bare face is 1.93 eV. Made ten times faster both ways, it raises the growth a few cycles later from 0.11 to 0.73, the most of 4 tried that pile up no residue. Over the last 20 of 200 more cycles the mean growth is 0.73 with that haste, and 0.11 without."}}, "RPBE": {"outcomes": {"50 to 250 °C": "unlimited growth", "275 to 400 °C": "unlimited growth, with solid C favoured", "425 to 650 °C": "unlimited growth"}, "°C": [100, 150, 200, 250, 300, 350, 400], "Ni in a cycle": [740, 12000, 80000, 170000, 170000, 160000, 160000], "Ni from the precursor alone, with no sink for its carbon": [740, 12000, 80000, 170000, 170000, 160000, 160000], "Ni from the precursor alone, if its residues can form solids, and its carbon graphite, with no barrier": [740, 12000, 80000, 170000, 170000, 160000, 160000], "C left in broken ligands by its first dose": [0, 0, 0, 0, 0, 0, 0]}, "rev-vdW-DF2, if every adsorbate crowds every other": {"50 °C": "no growth of Ni", "75 to 100 °C": "unlimited growth", "125 to 650 °C": "unlimited growth, with solid C favoured"}}, "one_simulated_cycle": {"about": "Cycle 53 of rev-vdW-DF2's simulation at 75 °C, on each nm². Only the largest amounts are given.", "doses": [{"dose": "Ni(CO)4", "gases_given_off_less_taken_up": {"CO(g)": 1.5, "Ni(CO)4(g)": -0.38}, "left_after_its_purge": {"CO*": 9.5}}, {"dose": "CH3CH2OH", "gases_given_off_less_taken_up": {}, "left_after_its_purge": {"CO*": 9.5}}]}, "simulated_window_up_to_400_°C": {"rev-vdW-DF2": "none", "r²SCAN+rVV10": "none", "optB88-vdW": "none", "RPBE": "none", "agreement": "No functional has one.", "rev-vdW-DF2, if every adsorbate crowds every other": "none"}}